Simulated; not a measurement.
{"material": "amorphous Ti₈₀Nb₁₂Pb₈ oxide", "nominal_atomic_percent": {"Nb": 4.03, "O": 66.44, "Pb": 2.68, "Ti": 26.85}, "how_its_cells_were_made": "The learned potential PET-MAD-S 1.6 cooled 6 melts of about 100 atoms (starting temperature 2800 to 3100 K) at 61 to 68 K/ps, with its pressure corrected to DFT's, to 45% of their starting temperature, and then to 300 K in a few ps. VASP, in r²SCAN+rVV10 without spin, then relaxed each glass's atoms and volume at 0 K. Springs kept the hot anions from pairing. So fast a quench leaves more disorder than a real glass has, and the composition may really crystallise or unmix.", "cell": "Number 4 of 6. One cell's values scatter about the glass's.", "atoms_in_the_cell": {"Nb": 4, "O": 67, "Pb": 3, "Ti": 27}, "structure": {"method": "A learned potential's quench, last relaxed in r²SCAN+rVV10 by our DFT code.", "cubic_cell_side_angstrom": 10.692, "positions_angstrom": {"Nb": [[1.3, 1.88, 0.21], [9.54, 1.71, 3.97], [0.43, 2.75, 8.02], [0.17, 6.86, 2.2]], "O": [[9.07, 0.59, 5.42], [0.73, 5.65, 0.81], [5.96, 4.59, 0.04], [9.17, 9.94, 10.55], [3.46, 4.3, 8.9], [9.25, 3.55, 4.32], [9.35, 2.9, 7.62], [3.38, 9.23, 2.22], [5.78, 10.48, 4.27], [3.6, 5.7, 0.61], [7.99, 3.53, 1.86], [5.96, 5.33, 8.02], [10.62, 2.72, 1.44], [9.57, 5.46, 2.53], [6.92, 8.83, 9.37], [6.89, 3.0, 8.44], [9.55, 9.46, 7.34], [8.18, 0.63, 8.61], [0.4, 0.85, 7.41], [2.29, 7.98, 10.5], [0.44, 4.89, 7.3], [10.26, 7.14, 8.7], [0.84, 0.23, 1.3], [10.31, 1.61, 9.67], [6.34, 4.28, 5.1], [8.11, 5.94, 4.75], [5.99, 8.13, 3.32], [1.94, 8.38, 7.37], [5.59, 3.83, 2.61], [1.14, 9.7, 5.59], [5.79, 9.6, 6.78], [4.34, 9.15, 10.67], [0.6, 8.53, 1.31], [10.53, 7.51, 5.77], [3.97, 4.39, 6.16], [5.5, 7.23, 0.87], [4.11, 5.65, 3.33], [10.41, 9.82, 3.61], [4.88, 2.47, 10.36], [3.53, 10.23, 8.36], [5.53, 1.43, 1.99], [1.91, 3.16, 6.78], [2.13, 1.74, 9.05], [6.68, 9.93, 1.35], [0.96, 9.77, 9.24], [2.13, 6.19, 8.91], [8.87, 4.17, 10.16], [4.57, 2.21, 7.8], [9.11, 7.96, 2.31], [5.84, 7.11, 5.77], [2.97, 0.65, 0.32], [8.21, 8.68, 4.81], [2.44, 3.26, 0.8], [0.82, 3.73, 9.65], [3.55, 8.66, 5.02], [8.72, 0.59, 2.49], [6.94, 5.88, 2.55], [2.38, 6.32, 6.07], [0.63, 1.78, 4.14], [2.91, 0.71, 6.19], [3.94, 2.5, 4.48], [8.27, 6.05, 7.35], [1.3, 7.12, 3.61], [7.49, 1.71, 0.12], [7.29, 2.12, 3.98], [5.68, 0.26, 9.37], [4.64, 7.52, 8.63]], "Pb": [[7.56, 6.35, 9.62], [6.95, 1.12, 6.57], [2.42, 0.42, 3.93]], "Ti": [[1.84, 7.87, 5.34], [6.72, 5.71, 6.33], [3.53, 2.44, 6.31], [1.2, 7.88, 8.94], [1.87, 10.33, 7.34], [7.68, 4.27, 3.62], [6.77, 0.67, 3.03], [5.22, 8.88, 1.71], [5.26, 9.29, 8.5], [4.59, 4.21, 4.36], [6.21, 2.79, 0.99], [9.62, 4.15, 1.15], [9.91, 10.49, 8.81], [8.36, 2.54, 9.29], [7.76, 7.33, 3.56], [2.34, 9.6, 0.8], [5.28, 3.87, 9.01], [5.33, 8.81, 5.1], [3.96, 1.13, 9.38], [9.96, 9.84, 1.91], [7.34, 10.4, 10.26], [2.19, 4.79, 10.47], [10.03, 6.32, 7.06], [2.43, 5.05, 7.32], [4.0, 7.29, 10.26], [9.75, 9.41, 5.49], [5.2, 5.51, 1.84]]}}, "density": {"method": "The volume that VASP's r²SCAN+rVV10 gave after the learned potential's quench.", "known_error": "It was 4% from the measured density (root mean square) in 45 oxide glasses and dense films.", "g_per_cm3": 4.56}, "thermal_conductivity": {"method": "Calculated by the harmonic theory of Allen and Feldman, in r²SCAN+rVV10 without spin, by our plane-wave PAW DFT code. That relaxed the cell's atoms again at its volume, to 0.003 eV/Å, and found its force constants by perturbation theory, at 500 eV and Γ. They were interpolated to 4×4×4 wavevectors, with the long-ranged forces of the Born charges. A mode's diffusivity sums its couplings to the others by the heat flux, and we gave that sum's delta function a Gaussian's standard deviation of 1.2 meV, which is four spacings of the lower half of the modes. The modes have Bose–Einstein statistics, and the structure is frozen at every temperature. Anharmonicity, the long free paths of sound waves, any electrons' heat and a film's interfaces are left out.", "known_error": "It usually reads low, and it failed its check on films. For about 55 bulk oxide glasses at room temperature, it gave a median 0.8 of the measured value, and 0.65 to 1.1 for eight in ten. About a quarter of those were measured as diffusivities, which we multiplied by our own heat capacities. For 19 oxide and nitride films the median was 0.8 too, but that range was 0.5 to 1.6, and it predicted the changes between one laboratory's films no better than assuming none. In–Zn and In–Ga–Zn oxides read 0.45 to 0.75, and no oxide of Hf or Zr could be checked. Other temperatures are nearly unchecked, and the cold values can be much lower still, as Si₃N₄'s was at 100 K.", "at_300_k_w_per_m_k": 1.01, "along_x_y_and_z_at_300_k_w_per_m_k": [1.0, 1.09, 0.93], "by_temperature_w_per_m_k": {"100 K": 0.439, "150 K": 0.653, "200 K": 0.812, "250 K": 0.926, "300 K": 1.01, "400 K": 1.11, "500 K": 1.17, "600 K": 1.2}}, "dielectric_response": {"method": "Perturbation theory in r²SCAN+rVV10 by our DFT code, on a shifted 2×2×2 mesh, with the ions' part from the harmonic modes at Γ. One soft mode can dominate that part in a cell.", "known_error": "These weren't themselves checked against measurements. In 356 oxide cells both constants were a median 2% above those of a method in VASP, whose static constant erred by about 25% against measured oxides. That one was 1.6 to 1.8 times too high for five of nine films with much La or Zr, and only 0.4 to 0.6 of the four highest measured constants, those of Nb₂O₅, SrTa₂O₆, LaLuO₃ and a bismuth borate.", "electronic_dielectric_constant": 5.48, "static_dielectric_constant": 33.9, "mean_born_charges_e": {"Nb": 5.93, "O": -2.65, "Pb": 3.49, "Ti": 5.31}}, "run_times": ["r²SCAN+rVV10 relaxation, perturbation theory with a field and Allen–Feldman sums in our DFT code (101 atoms): 582 s on 16 vCPUs (AMD EPYC)."]}